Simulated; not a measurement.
{"material": "amorphous SiO₂/largely crystalline HfO₂ with an oxide layer of 50% Pa and 50% Ta, at 3.6×10¹⁴ cations/cm²", "family": "thinner and thicker dipole layers between amorphous silica and largely crystalline hafnia", "design": {"dopant": "Ta", "codopant": "Pa", "share": 50, "cations": 4}, "added_cations_1e14_per_cm2": {"Pa": 1.81, "Ta": 1.81}, "method": "Learned potentials made this structure. NEP89 quenched the two films, and PET-MAD relaxed them, and then, with every mass set to 25 u, melted the middle of the stack at 5000 K, held it at 3200 K for 4.5 ps, cooled it to 1400 K in 9 ps and then to 100 K, and relaxed it. r²SCAN at 500 eV (PAW, Γ point, dipole correction) then relaxed it for up to 12 steps, towards 0.12 eV/Å. Atoms tagged 0 stayed where the potentials put them, and those tagged 2 moved as one body. The undoped stacks' and crystalline oxides' values were calculated beforehand in the DFT code, with the same PAW files. A threshold shift is the vacuum step of a blank, which is the same stack with a layer of HfO₂, less this stack's. The blank's layer has as many cations as this one. What HSE06 adds to the blank is taken from a blank with eight. No cell was tested for whether bonds still join the silica to the hafnia.", "check_against_measurements": "At this dose the method failed its check. With La, Al and Y, mean shifts from the blank were 0.165 V off, where predicting no shift gives 0.166, though the three came out in the measured order. From the stack with no layer, which wasn't the check's zero, they were 0.05 V off. The measured values were interpolated or scaled from other doses, and the other elements and quantities are unchecked at this one. No measured shift was compared for Pa. Measured with Ta alone, in other stacks: about +0.1 V from a cap of unknown dose (Sato et al., VLSI Symposium 2008).", "limits": "There is no silicon channel, gate metal or fixed charge, and the layer was put at the interface by hand. The potentials have no explicit long-range electrostatics. PET-MAD's energies favour large dipoles more than r²SCAN's do, so it probably exaggerates differences between layers. The slab's free faces can set its gap. The melt's height is fixed by an assumed volume for each oxide, which the added thickness mostly repeats.", "note": "This is one small glass. Its step scatters from glass to glass by 0.6 to 1.2 V, depending on the layer, so only the mean of many is a prediction. A state's shares are as the DFT code divides it among the atoms, and another division would give other shares.", "zero_of_the_shifts": "The blank only adds HfO₂ to HfO₂, which should shift nothing, yet its vacuum step lies 0.21 ± 0.05 V from that of the stack with no layer, for an unknown cause. So the zero of these shifts is unsure by about that much, and those from the blank were mostly more negative than the measured ones.", "threshold_shift_of_all_cells_V": {"mean": -0.216, "standard_error": 0.064, "cells": 125, "mean_from_the_stack_with_no_layer": -0.003}, "r2SCAN": {"vacuum_step_hafnia_less_silica_eV": -0.866, "slab_gap_eV": 2.795, "highest_filled_state_shares": {"O": 0.89, "Si": 0.0, "Hf": 0.05, "Ta": 0.0, "Pa": 0.06}, "lowest_empty_state_shares": {"O": 0.09, "Si": 0.0, "Hf": 0.0, "Ta": 0.0, "Pa": 0.91}, "threshold_shift_V": -0.545, "largest_force_left_eV_per_angstrom": 0.066, "dopants": {"Pa": {"effective_coordination_number": 4.96, "oxygen_bond_angstrom": 2.127, "share_of_its_oxygens_on_Si": 0.09, "share_of_its_oxygens_on_Hf": 0.82}, "Ta": {"effective_coordination_number": 4.26, "oxygen_bond_angstrom": 1.895, "share_of_its_oxygens_on_Si": 0.11, "share_of_its_oxygens_on_Hf": 0.78}}, "Si_O_Si_bridges": 44, "oxygens_on_one_Si": 8, "O_O_bonds": 0}, "structure_from_the_learned_potentials": {"cell_angstrom": [10.5, 10.5, 28.0], "elements": "O Si O Si O O Si Si O Si O Si O O O O Si O O O O Si Si O O O Si O O O O O Si O O O O Si O O O O Si O O Si Si Si O O O Si O O Si O O O O O O Si Si O O O O O Si Si Si Si O Hf O O Hf O O O Hf Hf O O O Hf O Hf O Hf O O Hf O O O O Hf O O O O O Hf Hf O O Hf Hf O O Hf Hf O Hf O O Hf O O O O O O O O Hf O Hf O Hf O O O O O O Hf O O O Hf Hf Hf O Ta O O O Pa Ta O O O O Pa O O", "tags": "00111000011111000101011110011001010101110110101111110011011000000000001111222222211212111121222212111111212122222222212111122221112212121111211111111111111111", "positions_angstrom": [[10.264, 2.8, 5.294], [2.263, 7.018, 6.839], [5.51, 5.561, 12.346], [7.251, 0.456, 11.965], [3.877, 6.656, 10.647], [3.798, 2.827, 8.084], [10.419, 5.594, 7.334], [8.931, 3.667, 5.803], [3.517, 6.931, 5.836], [5.09, 5.57, 10.79], [4.824, 1.494, 9.972], [3.919, 2.805, 9.696], [8.4, 4.432, 11.812], [4.777, 9.448, 10.401], [2.628, 7.058, 8.419], [5.298, 7.05, 7.659], [6.586, 6.3, 8.252], [7.994, 9.893, 12.914], [7.691, 7.498, 8.317], [9.025, 6.48, 10.393], [1.378, 5.684, 6.655], [1.573, 10.415, 12.456], [4.561, 9.495, 12.005], [8.845, 2.598, 9.708], [1.0, 10.494, 10.911], [4.754, 1.205, 6.142], [3.985, 2.627, 6.479], [7.087, 0.233, 10.373], [2.006, 1.345, 13.058], [5.816, 10.239, 8.113], [1.142, 0.468, 5.924], [3.018, 9.648, 12.378], [9.658, 3.0, 8.364], [8.943, 0.612, 16.945], [2.437, 2.69, 5.931], [1.938, 3.903, 12.95], [10.167, 6.987, 8.111], [9.081, 5.939, 11.914], [2.495, 2.783, 10.476], [5.251, 8.302, 12.837], [7.506, 3.908, 5.017], [1.472, 7.999, 10.395], [5.62, 0.121, 9.659], [3.308, 9.922, 7.234], [0.103, 3.125, 11.388], [5.055, 7.336, 6.072], [0.7, 9.348, 9.812], [9.074, 7.517, 9.179], [6.315, 5.91, 9.792], [8.151, 1.868, 12.172], [9.608, 8.947, 9.723], [1.563, 3.842, 11.312], [1.452, 8.335, 6.33], [1.031, 9.946, 8.331], [2.394, 6.714, 9.992], [4.654, 4.095, 10.3], [5.306, 8.948, 5.848], [1.758, 5.264, 10.482], [8.416, 7.051, 12.878], [5.923, 6.235, 5.207], [10.247, 4.506, 8.516], [1.723, 9.815, 6.909], [6.281, 4.722, 5.778], [6.855, 5.044, 7.267], [4.933, 3.802, 5.85], [8.547, 2.899, 7.186], [9.44, 5.187, 6.113], [0.447, 2.175, 7.779], [0.943, 2.064, 6.21], [4.836, 10.209, 6.807], [1.721, 2.591, 14.072], [8.992, 3.025, 11.273], [0.652, 0.568, 19.233], [1.21, 5.912, 14.098], [0.663, 6.447, 22.92], [0.657, 8.889, 22.982], [9.412, 2.501, 22.559], [2.408, 6.496, 20.961], [4.158, 6.446, 22.918], [2.409, 1.249, 20.977], [2.408, 7.742, 22.55], [0.65, 4.393, 17.344], [5.654, 0.232, 12.537], [9.409, 9.221, 21.168], [2.048, 3.005, 17.891], [5.911, 2.501, 22.559], [9.763, 3.051, 17.933], [3.838, 3.804, 16.686], [2.816, 2.805, 15.232], [9.458, 6.872, 18.821], [5.906, 6.5, 20.96], [7.992, 3.318, 15.708], [0.662, 5.083, 21.443], [2.409, 3.967, 21.162], [7.66, 8.889, 22.983], [0.66, 3.645, 22.978], [0.144, 7.342, 14.835], [9.409, 7.745, 22.552], [7.406, 2.456, 18.67], [0.684, 4.568, 15.367], [2.594, 8.115, 16.884], [5.927, 10.122, 17.381], [4.712, 4.785, 15.078], [9.406, 8.463, 13.89], [4.159, 10.335, 21.459], [4.104, 5.452, 19.375], [9.412, 6.497, 20.964], [7.828, 4.126, 17.584], [7.661, 10.337, 21.462], [5.911, 3.971, 21.164], [7.661, 1.203, 22.936], [2.41, 2.498, 22.56], [0.659, 10.335, 21.46], [9.413, 3.967, 21.16], [7.663, 5.083, 21.441], [0.663, 1.202, 22.936], [4.158, 8.887, 22.98], [7.958, 9.275, 17.408], [4.161, 1.201, 22.935], [7.434, 7.676, 18.545], [4.561, 2.362, 17.978], [9.644, 8.412, 17.601], [0.809, 7.862, 19.3], [5.911, 9.225, 21.172], [7.663, 3.646, 22.974], [5.91, 1.253, 20.977], [5.909, 7.743, 22.55], [3.066, 6.677, 13.9], [5.882, 1.096, 18.792], [8.076, 9.025, 15.328], [4.159, 5.083, 21.443], [2.408, 9.222, 21.168], [7.767, 10.463, 19.273], [9.41, 1.248, 20.978], [7.712, 5.286, 19.359], [7.658, 6.448, 22.914], [0.163, 2.207, 14.53], [9.314, 1.35, 18.818], [0.642, 5.352, 19.198], [4.61, 7.888, 18.335], [4.159, 3.644, 22.976], [6.207, 9.354, 14.387], [2.494, 1.315, 18.781], [5.887, 6.353, 18.823], [2.746, 0.25, 17.161], [4.874, 6.278, 14.025], [4.129, 0.084, 19.366], [9.328, 5.54, 17.298], [4.439, 9.626, 15.238], [8.664, 1.581, 14.932], [3.981, 9.38, 17.019], [0.093, 5.783, 12.456], [6.822, 0.86, 14.895], [2.582, 5.339, 17.096], [5.934, 4.883, 17.426], [2.476, 6.938, 18.705], [0.392, 9.699, 13.304], [5.928, 7.406, 15.089]]}, "structure_after_r2SCAN": {"cell_angstrom": [10.5, 10.5, 28.0], "elements": "O Si O Si O O Si Si O Si O Si O O O O Si O O O O Si Si O O O Si O O O O O Si O O O O Si O O O O Si O O Si Si Si O O O Si O O Si O O O O O O Si Si O O O O O Si Si Si Si O Hf O O Hf O O O Hf Hf O O O Hf O Hf O Hf O O Hf O O O O Hf O O O O O Hf Hf O O Hf Hf O O Hf Hf O Hf O O Hf O O O O O O O O Hf O Hf O Hf O O O O O O Hf O O O Hf Hf Hf O Ta O O O Pa Ta O O O O Pa O O", "tags": "00111000011111000101011110011001010101110110101111110011011000000000001111222222211212111121222212111111212122222222212111122221112212121111211111111111111111", "positions_angstrom": [[10.264, 2.8, 5.294], [2.263, 7.018, 6.839], [5.641, 5.61, 12.303], [7.332, 0.467, 11.912], [3.897, 6.635, 10.648], [3.798, 2.827, 8.084], [10.419, 5.594, 7.334], [8.931, 3.667, 5.803], [3.517, 6.931, 5.836], [5.115, 5.552, 10.788], [4.804, 1.476, 9.973], [3.924, 2.796, 9.69], [8.448, 4.433, 11.813], [4.854, 9.441, 10.421], [2.628, 7.058, 8.419], [5.298, 7.05, 7.659], [6.586, 6.3, 8.252], [8.076, 9.822, 12.752], [7.691, 7.498, 8.317], [9.006, 6.485, 10.39], [1.378, 5.684, 6.655], [1.694, 10.484, 12.425], [4.649, 9.519, 12.025], [8.866, 2.611, 9.712], [1.094, 10.502, 10.889], [4.754, 1.205, 6.142], [3.985, 2.627, 6.479], [7.124, 0.309, 10.32], [2.241, 1.411, 12.942], [5.816, 10.239, 8.113], [1.142, 0.468, 5.924], [3.095, 9.629, 12.387], [9.658, 3.0, 8.364], [9.303, 0.687, 16.82], [2.437, 2.69, 5.931], [2.102, 3.959, 12.833], [10.167, 6.987, 8.111], [9.131, 5.938, 11.905], [2.469, 2.767, 10.39], [5.381, 8.34, 12.837], [7.506, 3.908, 5.017], [1.501, 7.997, 10.404], [5.643, 0.135, 9.656], [3.308, 9.922, 7.234], [0.152, 3.127, 11.403], [5.055, 7.336, 6.072], [0.734, 9.348, 9.816], [9.078, 7.523, 9.18], [6.32, 5.869, 9.768], [8.266, 1.85, 12.155], [9.639, 8.942, 9.746], [1.6, 3.853, 11.24], [1.452, 8.335, 6.33], [1.031, 9.946, 8.331], [2.42, 6.714, 9.982], [4.649, 4.071, 10.345], [5.306, 8.948, 5.848], [1.773, 5.261, 10.4], [8.505, 7.031, 12.91], [5.923, 6.235, 5.207], [10.247, 4.506, 8.516], [1.723, 9.815, 6.909], [6.281, 4.722, 5.778], [6.855, 5.044, 7.267], [4.933, 3.802, 5.85], [8.547, 2.899, 7.186], [9.44, 5.187, 6.113], [0.447, 2.175, 7.779], [0.943, 2.064, 6.21], [4.836, 10.209, 6.807], [2.003, 2.661, 13.964], [9.047, 3.037, 11.267], [1.02, 0.676, 19.11], [1.404, 5.97, 13.934], [1.049, 6.586, 22.771], [1.044, 9.028, 22.833], [9.798, 2.64, 22.41], [2.794, 6.635, 20.813], [4.544, 6.585, 22.77], [2.795, 1.388, 20.829], [2.794, 7.881, 22.402], [0.992, 4.481, 17.23], [5.748, 0.268, 12.515], [9.795, 9.36, 21.02], [2.411, 3.082, 17.721], [6.297, 2.64, 22.41], [10.134, 3.149, 17.83], [4.149, 3.872, 16.547], [3.139, 2.886, 15.072], [9.837, 6.986, 18.67], [6.292, 6.639, 20.812], [8.366, 3.351, 15.604], [1.048, 5.223, 21.295], [2.795, 4.106, 21.013], [8.046, 9.028, 22.835], [1.046, 3.785, 22.829], [0.4, 7.446, 14.644], [9.795, 7.884, 22.403], [7.77, 2.558, 18.528], [1.004, 4.675, 15.259], [3.008, 8.17, 16.701], [6.283, 10.217, 17.205], [5.017, 4.873, 14.985], [9.558, 8.502, 13.789], [4.546, 10.474, 21.311], [4.499, 5.558, 19.224], [9.798, 6.636, 20.816], [8.188, 4.228, 17.441], [8.047, 10.476, 21.313], [6.297, 4.11, 21.016], [8.047, 1.343, 22.788], [2.796, 2.638, 22.411], [1.046, 10.475, 21.312], [9.799, 4.106, 21.011], [8.049, 5.222, 21.292], [1.049, 1.341, 22.787], [4.544, 9.026, 22.831], [8.3, 9.371, 17.315], [4.547, 1.34, 22.786], [7.814, 7.811, 18.489], [4.931, 2.437, 17.795], [9.983, 8.492, 17.406], [1.2, 7.961, 19.084], [6.297, 9.364, 21.023], [8.049, 3.785, 22.826], [6.296, 1.392, 20.829], [6.295, 7.882, 22.402], [3.275, 6.705, 13.819], [6.255, 1.196, 18.635], [8.317, 9.086, 15.236], [4.545, 5.222, 21.294], [2.795, 9.361, 21.02], [8.128, 10.576, 19.132], [9.796, 1.387, 20.83], [8.086, 5.401, 19.208], [8.044, 6.588, 22.766], [0.466, 2.303, 14.478], [9.685, 1.451, 18.683], [1.035, 5.473, 19.047], [4.946, 8.018, 18.259], [4.545, 3.783, 22.827], [6.421, 9.442, 14.344], [2.856, 1.418, 18.654], [6.267, 6.477, 18.682], [3.001, 0.306, 17.069], [5.086, 6.398, 13.975], [4.508, 0.204, 19.204], [9.697, 5.641, 17.159], [4.67, 9.874, 15.12], [9.006, 1.605, 14.826], [4.296, 9.494, 16.902], [0.166, 5.77, 12.372], [7.161, 0.931, 14.733], [2.928, 5.424, 16.983], [6.331, 5.016, 17.277], [2.862, 7.004, 18.552], [0.451, 9.918, 13.304], [6.077, 7.552, 15.119]]}, "run_times": ["melt and quench of 2 cells with the learned potential PET-MAD, 64 runs (158 atoms): 1,996 to 6,061 s each on 4 vCPUs (AMD EPYC, Intel Xeon).", "r²SCAN relaxation, 128 runs (158 atoms): 222 to 3,724 s each on 16 vCPUs (AMD EPYC, Intel Xeon).", "HSE06 single point, 4 runs (158 atoms): 370 to 707 s each on 16 vCPUs (AMD EPYC, Intel Xeon)."]}